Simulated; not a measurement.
{"formula": "BaSn2S5", "space_group": "Pccn", "property": "relaxed structure and ground state", "method": {"name": "PBEsol", "program": "dft", "in_general": "The crystal is relaxed with density functional theory in a plane-wave PAW code, using PBEsol, a GGA functional, with spin. DFT starts from a learned potential's guess (PET-MAD or PET-OMat) where that lies near the starting structure, and from the starting structure too where the guess goes far. A few collinear magnetic orders are tried wherever a moment survives, and the relaxation keeps the starting symmetry unless such an order lowers it. All this is at 0 K, for perfectly ordered crystals, without zero-point energy, spin–orbit coupling, a Hubbard U or long-range dispersion forces."}, "structure": {"cell": {"a": 6.654, "b": 10.646, "c": 11.211}, "sites": [["Ba", "4c", 0.25, 0.25, 0.198], ["Sn", "8e", 0.2461, 0.5599, 0.4711], ["S", "4d", 0.25, 0.75, 0.34], ["S", "8e", 0.0501, 0.5289, 0.6532], ["S", "8e", 0.0728, 0.138, 0.4381]], "relaxed_in": "PBEsol", "starting_structure": "a measured one from the Crystallography Open Database", "before_relaxation": {"space_group": "Pccn", "cell": {"a": 6.674, "b": 10.607, "c": 11.394}, "sites": [["Ba", "4c", 0.25, 0.25, 0.198], ["Sn", "8e", 0.2465, 0.5596, 0.4728], ["S", "4d", 0.25, 0.75, 0.3455], ["S", "8e", 0.0501, 0.5292, 0.6492], ["S", "8e", 0.0702, 0.1349, 0.4349]]}}, "values": {"volume_Å3_per_atom": 24.81, "density_g_per_cm3": 4.48, "formation_energy_eV_per_atom": -0.885, "band_gap_eV": 1.49, "least_direct_gap_eV": 1.57, "magnetic_order": "none"}, "measured": ["Measured at an unlisted temperature: a = 6.674 Å, b = 10.607 Å and c = 11.394 Å (Luo et al., Inorganic Chemistry, 2012; COD 4331672). The relaxed volume is 1.5% smaller. In the measured cell, the relaxed fractional coordinates put every atom within 0.07 Å of its measured place."], "notes_on_the_results": {"notes": ["Relaxed BaSn₂S₅: space group Pccn, 32 atoms in the primitive cell, 24.81 Å³ per atom, 4.48 g/cm³", "Neighbours: Ba has 10 S at 3.17 to 3.51 Å. Sn has 5 S at 2.44 to 2.59 Å [SnS₅ trigonal bipyramid]. S1 has 2 Sn at 2.50 Å (108° apart) and 2 Ba at 3.35 Å. S2 has 2 Sn at 2.44 and 2.59 Å (90° apart) and 2 Ba at 3.29 and 3.51 Å. S3 has 2 Sn at 2.46 and 2.54 Å (95° apart) and 2 Ba at 3.17 and 3.36 Å. The shortest Sn–Sn distance is 3.57 Å.", "Formation energy: −0.885 eV per atom, from bcc Ba (space group Im-3m), white Sn (space group I4_1/amd; PBEsol puts this form 26 meV per atom lower than grey Sn) and orthorhombic S₈ (space group Fddd).", "Magnetism: no moments survive from a start with parallel spins.", "Band gap (PBEsol): 1.49 eV, indirect, from a point near k = (0, 0, 0.39) to Γ. At their nearest, the two edges' k-points lie 0.22 Å⁻¹ apart. The least direct gap is 1.57 eV, at Γ. Here k is in the reciprocal axes of the conventional cell."]}, "run_times": {"this_calculation": ["The learned potential PET-MAD, first guess at the structure, which DFT may not use (32 atoms): 12 s on 4 vCPUs (AMD EPYC).", "PBEsol single point, 2 runs (32 atoms): 24 s (54 k-points) and 49 s (12 k-points, spin-polarised) on 4 vCPUs (AMD EPYC).", "PBEsol relaxation (32 atoms, 12 k-points, 7 steps): 11 s on 16 vCPUs (AMD EPYC).", "PBEsol single point with band energies, 2 runs (32 atoms, 12 k-points): 8 s (bands at 15 k-points) and 14 s (bands at 48 k-points) on 16 vCPUs (AMD EPYC).", "PBEsol single point with band energies (32 atoms, 12 k-points, bands at 7 k-points): 16 s on 4 vCPUs (AMD EPYC).", "Together these used 16 vCPU-minutes."]}}